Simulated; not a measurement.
{"formula": "LiSr2CoN2", "space_group": "P4_2/mnm", "property": "electronic permittivity and Born charges", "method": {"name": "HSE06 perturbation theory, with the ions held, on the structure from r²SCAN, in its magnetic order", "program": "dft", "known_error": "In our tests of HSE06 on 15 magnetic insulators, beside four in which it gave no value or didn't finish, the electronic permittivity was typically 6% from the measured one, and no crystal's mean error was much over 10%, except in two compounds of Eu, whose values were 20 and 51% too high."}, "notes": ["The indices and the reflectance, at normal incidence, hold well below the gap and above the vibrations, and the polarisability is by Clausius and Mossotti's relation. A single permittivity is a mean over directions, and the single index and the reflectance follow from the mean electronic permittivity. The principal indices are listed lowest first, and the birefringence is their spread.", "Tensors have x along a and y in the plane of a and b, and a Born tensor is that of the atom at its site's listed position, with a row for each direction of the field.", "The structure's stability wasn't tested in HSE06.", "The remaining notes are on the crystal's structure and ground state.", "r²SCAN can choose the wrong magnetic order, or give one to a crystal that really has none."], "caution": "Some of these results are doubtful; see the notes after them.", "values": {"electronic_permittivity": 5.71, "refractive_index": 2.39, "principal_refractive_indices": [2.362, 2.362, 2.443], "birefringence": 0.081, "reflectance_below_the_gap": 0.168, "electronic_polarisability_Å3_per_formula_unit": 15.5, "electronic_permittivity_tensor": [[5.58, 0, 0], [0, 5.58, 0], [0, 0, 5.97]], "born_charges_e": [{"site": "Li", "mean": 1.33, "tensor": [[1.32, 0.05, 0], [0.05, 1.32, 0], [0, 0, 1.35]]}, {"site": "Sr", "mean": 2.16, "tensor": [[1.98, 0.14, 0], [-0.14, 1.98, 0], [0, 0, 2.53]]}, {"site": "Co", "mean": -0.86, "tensor": [[-0.14, -2.02, 0], [-2.02, -0.14, 0], [0, 0, -2.32]]}, {"site": "N", "mean": -2.4, "tensor": [[-2.57, -0.72, 0], [-0.72, -2.57, 0], [0, 0, -2.05]]}]}, "structure": {"cell": {"a": 5.381, "c": 7.329}, "sites": [["Li", "2a", 0, 0, 0], ["Sr", "4d", 0, 0.5, 0.25], ["Co", "2b", 0, 0, 0.5], ["N", "4f", 0.2644, 0.2644, 0]], "relaxed_in": "r²SCAN", "starting_structure": "a calculated one from the Materials Project"}, "ground_state": {"method": "r²SCAN", "program": "dft", "energy_above_hull_meV_per_atom": 0, "magnetic_order": "ferromagnetic"}, "notes_on_the_results": {"notes": ["Where the gap without exact exchange is narrow or closed, as it is here, HSE06's electronic permittivity can be far off.", "The remaining notes are on the crystal's structure and ground state.", "Without a U, the gap in r²SCAN of a compound with moments on an open d shell can be several times too narrow."]}, "run_times": {"this_property": ["HSE06 single point (12 atoms, 36 k-points, spin-polarised): 20 s on 16 vCPUs (Intel Xeon).", "HSE06 DFPT permittivity and Born charges with their ground state (12 atoms, 36 k-points, further k-points of its own for the field's response, spin-polarised): 2.7 min on 32 vCPUs (AMD EPYC).", "Together these used 91 vCPU-minutes."]}}